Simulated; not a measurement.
{"formula": "Zr2Pd2GaBi", "space_group": "I-42d", "property": "infrared spectrum", "method": {"name": "r²SCAN, from the harmonic vibrations at Γ and the Born charges", "program": "dft", "known_error": "In our tests of r²SCAN on 200 measured infrared and Raman lines of 41 crystals, half of the frequencies were within 1.6% and nine in ten within 7%, soft ones worst, but no intensity was compared with a measurement."}, "notes": ["By symmetry, the optical modes are 2A1 + 4B1, seen in Raman spectra alone; 4B2 + 10E, seen in both Raman and infrared spectra; and 3A2, seen in neither.", "Only a few kinds of bond are examined in naming a mode's motion, so it may also stretch others.", "The lines are at their harmonic, transverse frequencies. Stability away from Γ wasn't calculated. Intensities are areas, averaged over directions and for a mole of the formula as it's written. A relative one has the largest as 100, and is null where symmetry forbids the line. Brackets give the direction of the field that is absorbed. Only the main shares of the kinetic energy are given.", "The values leave out spin–orbit coupling.", "The remaining notes are on the crystal's structure and ground state.", "Without spin–orbit coupling, the gap in r²SCAN of a compound of Pb, Bi or Po can be far wider than the real one, as it is in PbTe and Bi₂Te₃."], "structure": {"cell": {"a": 6.333, "c": 12.608}, "sites": [["Zr", "8c", 0, 0, 0.2434], ["Pd", "8d", 0.2371, 0.25, 0.125], ["Ga", "4a", 0, 0, 0], ["Bi", "4b", 0, 0, 0.5]], "relaxed_in": "r²SCAN", "starting_structure": "a calculated one from the Open Quantum Materials Database"}, "values": {"infrared_active_lines": 14, "strongest_line_cm-1": 214, "its_intensity_km_per_mol": 394, "total_intensity_km_per_mol": 1098, "highest_polar_longitudinal_frequency_cm-1": 225, "lines": [{"frequency_cm-1": 84, "symmetry": "B1", "relative_intensity": null, "raman_active": true, "kinetic_energy": "Bi 75%"}, {"frequency_cm-1": 84, "symmetry": "E (⊥ c)", "relative_intensity": 0, "raman_active": true, "kinetic_energy": "Bi 70%, Pd 16%"}, {"frequency_cm-1": 104, "symmetry": "B2 (∥ c)", "relative_intensity": 3, "raman_active": true, "kinetic_energy": "Bi 46%, Pd 37%"}, {"frequency_cm-1": 106, "symmetry": "E (⊥ c)", "relative_intensity": 1, "raman_active": true, "kinetic_energy": "Pd 38%, Bi 38%, Ga 17%"}, {"frequency_cm-1": 116, "symmetry": "E (⊥ c)", "relative_intensity": 2, "raman_active": true, "kinetic_energy": "Zr 50%, Pd 37%"}, {"frequency_cm-1": 126, "symmetry": "E (⊥ c)", "relative_intensity": 1, "raman_active": true, "kinetic_energy": "Ga 65%, Zr 26%"}, {"frequency_cm-1": 131, "symmetry": "E (⊥ c)", "relative_intensity": 0, "raman_active": true, "kinetic_energy": "Pd 49%, Zr 40%", "motion": "stretches Pd–Bi"}, {"frequency_cm-1": 138, "symmetry": "A2", "relative_intensity": null, "raman_active": false, "kinetic_energy": "Pd 80%, Zr 20%"}, {"frequency_cm-1": 138, "symmetry": "A1", "relative_intensity": null, "raman_active": true, "kinetic_energy": "Pd 74%, Zr 26%"}, {"frequency_cm-1": 138, "symmetry": "B1", "relative_intensity": null, "raman_active": true, "kinetic_energy": "Ga 60%, Zr 23%, Pd 17%"}, {"frequency_cm-1": 157, "symmetry": "A2", "relative_intensity": null, "raman_active": false, "kinetic_energy": "Pd 75%, Zr 25%"}, {"frequency_cm-1": 162, "symmetry": "B2 (∥ c)", "relative_intensity": 10, "raman_active": true, "kinetic_energy": "Pd 45%, Zr 30%, Bi 21%", "motion": "stretches Pd–Bi"}, {"frequency_cm-1": 163, "symmetry": "E (⊥ c)", "relative_intensity": 7, "raman_active": true, "kinetic_energy": "Ga 57%, Zr 16%, Pd 16%"}, {"frequency_cm-1": 171, "symmetry": "B1", "relative_intensity": null, "raman_active": true, "kinetic_energy": "Pd 60%, Bi 24%", "motion": "stretches Pd–Bi"}, {"frequency_cm-1": 176, "symmetry": "B2 (∥ c)", "relative_intensity": 30, "raman_active": true, "kinetic_energy": "Ga 65%, Pd 34%"}, {"frequency_cm-1": 182, "symmetry": "E (⊥ c)", "relative_intensity": 71, "raman_active": true, "kinetic_energy": "Zr 53%, Pd 28%"}, {"frequency_cm-1": 186, "symmetry": "A1", "relative_intensity": null, "raman_active": true, "kinetic_energy": "Zr 74%, Pd 26%"}, {"frequency_cm-1": 187, "symmetry": "E (⊥ c)", "relative_intensity": 0, "raman_active": true, "kinetic_energy": "Zr 42%, Pd 26%, Ga 22%"}, {"frequency_cm-1": 192, "symmetry": "A2", "relative_intensity": null, "raman_active": false, "kinetic_energy": "Zr 55%, Pd 45%"}, {"frequency_cm-1": 204, "symmetry": "B2 (∥ c)", "relative_intensity": 50, "raman_active": true, "kinetic_energy": "Pd 53%, Zr 39%", "motion": "stretches Pd–Bi"}, {"frequency_cm-1": 206, "symmetry": "B1", "relative_intensity": null, "raman_active": true, "kinetic_energy": "Zr 51%, Ga 37%"}, {"frequency_cm-1": 214, "symmetry": "E (⊥ c)", "relative_intensity": 100, "raman_active": true, "kinetic_energy": "Zr 70%, Pd 19%"}, {"frequency_cm-1": 216, "symmetry": "E (⊥ c)", "relative_intensity": 1, "raman_active": true, "kinetic_energy": "Zr 56%, Pd 31%", "motion": "stretches Pd–Bi"}]}, "ground_state": {"method": "r²SCAN", "program": "dft", "energy_above_hull_meV_per_atom": 0, "magnetic_order": "none"}, "notes_on_the_results": {"notes": ["The Born charges, as means over directions and each element's atoms, are 2.61 for Zr, −3.31 for Pd, 0.86 for Ga and 0.54 for Bi. A line's dipole needn't follow from the mean Born charges, since their principal values run from 2.09 to 3.13 for Zr."]}, "run_times": {"this_property": ["r²SCAN DFPT Γ-point phonons, permittivity and Born charges with their ground state (12 atoms, 147 k-points, 8×8×8 k-mesh for the density and further k-points of its own for the field's response): 1.8 min on 16 vCPUs (AMD EPYC)."]}}